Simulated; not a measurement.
{"formula": "Ta3V", "space_group": "Cmcm", "property": "Bader charges", "method": {"name": "r²SCAN, with Bader's analysis of the density", "program": "our DFT code", "known_error": "In our tests on over 100 crystals, our DFT code's and VASP's mean charges of an element differed by 0.01 e in the median, and by about 0.3 e at most, in perchlorates, where our DFT code's match a calculation with all the electrons."}, "notes": ["Sites are numbered by element in the order of the structure's list, and are given only where an element's atoms differ by 0.05 e or more.", "A Bader charge is not an oxidation state: in a salt it's usually smaller, and in an alloy it also counts how the atoms share the space.", "Our own script averages the atoms' charges, and gives any maximum of the density on a bond between two like atoms of a non-metal or metalloid to those atoms.", "Electrons between the atoms, as in an electride, count as an atom's unless the density has a maximum there.", "The values leave out spin–orbit coupling.", "The remaining notes are on the crystal's structure and ground state.", "r²SCAN can give a metal moments that are too large, or that the real one lacks, and can choose the wrong order."], "caution": "The crystal's structure or ground state is in some doubt; see the notes after the results.", "values": {"mean_charges_e": {"Ta": -0.13, "V": 0.38}, "charges_of_unlike_sites_e": {"Ta1": -0.19, "Ta2": -0.09}, "mean_basin_volumes_Å3": {"Ta": 18.6, "V": 13.0}}, "structure": {"cell": {"a": 6.485, "b": 9.238, "c": 4.59}, "sites": [["Ta", "4c", 0, 0.1254, 0.25], ["Ta", "8g", 0.2438, 0.3761, 0.25], ["V", "4c", 0, 0.6256, 0.25]], "relaxed_in": "r²SCAN", "starting_structure": "a calculated one from the Alexandria database"}, "ground_state": {"method": "r²SCAN", "program": "our DFT code", "energy_above_hull_meV_per_atom": 74, "magnetic_order": "antiferromagnetic"}, "notes_on_the_results": {"notes": ["The remaining notes are on the crystal's structure and ground state.", "In its magnetic order, a distortion strains the crystal by up to 0.3% and shifts atoms by up to 0.01 Å, which is averaged out in the structure that is given."]}, "run_times": {"this_property": ["Our DFT code, r²SCAN single point with Bader charges (16 atoms, 336 k-points, spin-polarised): 2.2 min on 16 vCPUs (Intel Xeon)."]}}